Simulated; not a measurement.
{"formula": "Fe3Co2", "space_group": "I4/mmm", "property": "magnetocrystalline anisotropy and orbital moments", "method": {"name": "r²SCAN with spin–orbit coupling, in the projected form, by second variation, summed by tetrahedra", "program": "dft", "known_error": "On 20 ferromagnetic metals in our tests, given their measured structures and orders, it had the measured easy direction for 16 and the anisotropy constant within a factor of two for 10, but another order can reverse its sign. r²SCAN has no unique form for spins that can tilt. On 60 random magnets with small cells, in the DFT code but with smearing, older PAW data and coarser k-meshes, the spin–orbit part in its multicollinear form, which we trust less, differed from the projected form's by a median of 21%, and had the other sign for 6. In the projected form, second variation came within 10% of self-consistent runs for 56 of the 58 of those that had both."}, "notes": ["The anisotropy is for 0 K, and includes the dipolar energy. We haven't tested the orbital moments against measurements.", "An element's sites are numbered as they come in the structure.", "The remaining notes are on the crystal's structure and ground state.", "r²SCAN puts the magnetic metals Cr, Fe and Co too low in energy beside many of their compounds, so one that has been made can seem unstable, most of all where that element is among its competing phases.", "r²SCAN can give a metal moments that are too large, or that the real one lacks, and can choose the wrong order."], "caution": "Some of these results are doubtful; see the notes after them.", "structure": {"cell": {"a": 2.835, "c": 14.321}, "sites": [["Fe", "2a", 0, 0, 0], ["Fe", "4e", 0, 0, 0.1976], ["Co", "4e", 0, 0, 0.4009]], "relaxed_in": "r²SCAN", "starting_structure": "a calculated one from the Alexandria database"}, "values": {"anisotropy_constant_MJ_per_m3": 0.036, "anisotropy_energy_meV_per_magnetic_atom": 0.0026, "easy_axis": "c", "direction_is_clear_of_the_k_point_error": false, "spin_magnetisation_T": 2.49, "orbital_moments_μB": {"spins along c": {"Fe1": 0.055, "Fe2": 0.053, "Co": 0.066}, "spins along a": {"Fe1": 0.054, "Fe2": 0.052, "Co": 0.068}}}, "measured": ["Measured on Fe0.6Co0.4 (alloy): magnetic anisotropy constant 0.0045 MJ/m³ (293 K, K1).", "Measured on Fe0.6Co0.4 (alloy): magnetic anisotropy constant 0.0045 MJ/m³ (293 K, K1; composition in %).", "Measured on Co0.4Fe0.6 (alloy): saturation magnetisation 2.43 T (film, electrodeposited with boron reducer, annealed at 200 C).", "Measured on Co40Fe60 (Im-3m): saturation magnetisation 2.45 T (film, electrodeposited with 3 g/L reducer additive, unannealed, under 0.8% boron, VSM).", "Measured on Co0.4Fe0.6 (alloy): saturation magnetisation 2.45 T (film, electrodeposited with boron reducer, as deposited)."], "ground_state": {"method": "r²SCAN", "program": "dft", "energy_above_hull_meV_per_atom": 3, "magnetic_order": "ferromagnetic"}, "notes_on_the_results": {"notes": ["Spin–orbit coupling is added to the collinear state by second variation. In r²SCAN the spin moments within atomic spheres are Fe1 3.07, Fe2 2.97, Co 1.95 μB. The magnetic atoms are taken to be those of Fe1, Fe2 and Co.", "The easy axis comes out as c. Spins at right angles to it, along a, cost 0.0026 meV per magnetic atom more, so K = 0.0360 MJ/m³, to within about 0.0390 from the k-points and how they are summed. K is too near its error, so which direction is easier isn't settled.", "In meV per magnetic atom, the energy along a less that along c is made of −0.0011 from spin–orbit coupling in second variation with smearing, +0.0042 from removing the smearing and −0.0005 from the dipolar fields between the atoms (without a sample's shape). Half the change in each element's spin–orbit energy is Fe +0.0091, Co −0.0105. That splits what two elements cause together equally between them, and would add up to the first part if second order were exact. The shares leave out what removing the smearing adds, so they are at best a rough guide to which element causes the anisotropy.", "Orbital moments are means over a site's atoms, projected on orthogonalised (Löwdin) atomic orbitals, in second variation, and positive where parallel to the atom's spin.", "The anisotropy field 2|K|/M would be 0.0363 T and the hardness 0.09, but no field, magnetic hardness or energy product is given as a value, since K's sign isn't settled.", "The elements' parts nearly cancel, so second variation may be far off a self-consistent result.", "The dipolar part is summed over the spin density of the run without spin–orbit coupling. It leaves out each atom's field on itself, taking an atom to be all the points that lie nearest to it.", "In its projected form, r²SCAN sees the spin density only along the direction that is being tested, so a tilt of the spins away from that direction has no exchange field.", "The finest k-mesh has 5,400 points. The directions' energies are summed on it by tetrahedra, which have no smearing but converge more slowly with the k-mesh. The density, the spin and orbital moments and the elements' shares have a Gaussian smearing of 0.1 eV. The PAW data and the cutoff, of 561 eV, are the defaults of the DFT code."]}, "run_times": {"this_property": ["r²SCAN single point (5 atoms, 675 k-points, spin-polarised): 13 s on 4 vCPUs (Intel Xeon).", "NumPy and SciPy, dipolar sum over the spin density: 3 s on 4 vCPUs (Intel Xeon).", "r²SCAN single point with force-theorem magnetic anisotropy, continued from the converged state (5 atoms, 675 k-points, 5,400-point k-mesh for the non-self-consistent bands, spin-polarised): 1.8 min on 4 vCPUs (Intel Xeon).", "Together these used 8.1 vCPU-minutes."]}}